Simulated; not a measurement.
{"formula": "Hg2WO4", "space_group": "C2/c", "property": "electronic permittivity and Born charges", "method": {"name": "HSE06 perturbation theory, with the ions held, on the structure from r²SCAN", "program": "dft", "known_error": "In our tests of HSE06 on 19 crystals without moments, the electronic permittivity was typically 2% from the measured one, and at worst 35% too low."}, "notes": ["The indices and the reflectance, at normal incidence, hold well below the gap and above the vibrations, and the polarisability is by Clausius and Mossotti's relation. A single permittivity is a mean over directions, and the single index and the reflectance follow from the mean electronic permittivity. The principal indices are listed lowest first, and the birefringence is their spread.", "Tensors have x along a and y in the plane of a and b, and a Born tensor is that of the atom at its site's listed position, with a row for each direction of the field. An element's sites are numbered in the structure's order.", "The structure's stability wasn't tested in HSE06.", "The values leave out spin–orbit coupling.", "The remaining notes are on the crystal's structure and ground state.", "The gap in r²SCAN is typically 20 to 30% too narrow, by our tests."], "caution": "Some of these results are doubtful; see the notes after them.", "values": {"electronic_permittivity": 5.19, "refractive_index": 2.28, "principal_refractive_indices": [2.089, 2.199, 2.527], "birefringence": 0.439, "reflectance_below_the_gap": 0.152, "electronic_polarisability_Å3_per_formula_unit": 16.0, "electronic_permittivity_tensor": [[5.3, 0, 0.71], [0, 4.36, 0], [0.71, 0, 5.92]], "born_charges_e": [{"site": "Hg", "mean": 1.91, "tensor": [[2.12, -0.23, 0.48], [-0.11, 1.59, 0.05], [0.81, -0.16, 2.01]]}, {"site": "W", "mean": 6.39, "tensor": [[6.65, 0, 0.37], [0, 5.18, 0], [-0.97, 0, 7.33]]}, {"site": "O1", "mean": -2.82, "tensor": [[-2.19, 0.56, -1.12], [0.38, -1.75, -0.65], [-1.08, -0.62, -4.51]]}, {"site": "O2", "mean": -2.28, "tensor": [[-3.25, 1.27, 0.46], [1.14, -2.44, -0.45], [0.76, -0.88, -1.16]]}]}, "structure": {"cell": {"a": 8.793, "b": 11.67, "c": 4.934, "beta": 114.98}, "sites": [["Hg", "8f", 0.1416, 0.1109, 0.4785], ["W", "4e", 0, 0.5981, 0.25], ["O", "8f", 0.1328, 0.4514, 0.1496], ["O", "8f", 0.1426, 0.3075, 0.7018]], "relaxed_in": "r²SCAN", "starting_structure": "a calculated one from the Materials Project"}, "ground_state": {"method": "r²SCAN", "program": "dft", "energy_above_hull_meV_per_atom": 0, "magnetic_order": "none"}, "notes_on_the_results": {"notes": ["Those differ slightly, which adds to the error of any difference between the runs, and can by itself fail a check.", "The field's first k-mesh was too coarse, so HSE06's response is from a finer one.", "Light that passes straight through the layers has indices of 2.199 and 2.527, which differ by 0.329.", "The remaining notes are on the crystal's structure and ground state.", "An estimate puts this formula's other structure higher. It rests on a stored DFT result in the DFT code's r²SCAN+rVV10, shifted by a fit to the scale of the DFT code's r²SCAN. Only the shift depends on a structure that a learned potential relaxed."]}, "run_times": {"this_property": ["HSE06 single point (14 atoms, 24 k-points): 15 s on 16 vCPUs (AMD EPYC).", "HSE06 DFPT permittivity and Born charges with their ground state (14 atoms, 24 k-points): 14 min on 16 vCPUs (AMD EPYC).", "r²SCAN DFPT permittivity and Born charges with their ground state (14 atoms, 24 k-points): 51 s on 16 vCPUs (AMD EPYC).", "r²SCAN DFPT permittivity and Born charges with their ground state (14 atoms, 72 k-points, further k-points of its own for the field's response): 33 s on 16 vCPUs (AMD EPYC).", "HSE06 DFPT permittivity and Born charges with their ground state (14 atoms, 90 k-points, further k-points of its own for the field's response): 2.6 min on 32 vCPUs (AMD EPYC).", "Together these used 5.7 vCPU-hours."]}}